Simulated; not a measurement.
{"formula": "Zn3MnF8", "space_group": "Cm", "property": "lattice thermal conductivity", "of": {"temperature_K": 600}, "method": {"name": "the phonons' Boltzmann equation with three-phonon, four-phonon and isotope scattering but none by spins, and wave-like tunnelling between branches, on forces from r²SCAN+U", "program": "The DFT code, phono3py 4.13 and FourPhonon 1.3, with our own scripts for the force constants", "known_error": "In our tests near 300 K, some in PBEsol, crystals that were too anharmonic for this method or had imaginary modes came out at 0.3 to 4 times the measured value."}, "notes": ["The crystal is taken as perfectly ordered, and any mixing of its elements on one kind of site, as in a solid solution, would usually lower the conductivity, and greatly if their masses differ widely.", "An element's sites are numbered in the order in which the structure lists them.", "Wavevectors q are in the reciprocal axes of the conventional cell.", "The remaining notes are on the crystal's structure and ground state.", "In our tests on five chlorides and bromides, the gap in r²SCAN with a U was up to 1.5 eV too narrow. We have tested no fluoride, whose gap may be several eV too narrow.", "r²SCAN+U can choose the wrong magnetic order, or give one to a crystal that really has none."], "caution": "Some of these results are doubtful; see the notes after them.", "structure": {"cell": {"a": 12.852, "b": 3.978, "c": 6.709, "beta": 104.51}, "sites": [["Zn", "2a", 0, 0, 0], ["Zn", "2a", 0.1059, 0, 0.5871], ["Zn", "2a", 0.2987, 0, 0.985], ["Mn", "2a", 0.4053, 0, 0.569], ["F", "2a", 0.0502, 0, 0.2924], ["F", "2a", 0.1366, 0, 0.9122], ["F", "2a", 0.264, 0, 0.6688], ["F", "2a", 0.3263, 0, 0.2761], ["F", "2a", 0.464, 0, 0.9376], ["F", "2a", 0.5753, 0, 0.5931], ["F", "2a", 0.8373, 0, 0.9783], ["F", "2a", 0.9462, 0, 0.6495]], "relaxed_in": "r²SCAN+U (U = 1.7 eV on Mn)", "starting_structure": "a calculated one from the Alexandria database"}, "values": {"conductivity_W_per_m_K": null}, "ground_state": {"method": "r²SCAN+U", "program": "dft", "energy_above_hull_meV_per_atom": 69, "magnetic_order": "antiferromagnetic"}, "notes_on_the_results": {"notes": ["The conductivity isn't settled, since in displacements as large as thermal motion's at 600 K the cubic forces are 32.6% of the harmonic ones, and we trust force constants of the lattice at rest only up to 30%. The fitted force constants give no imaginary phonon.", "Its phonons' widths are on average 30.4% of their frequencies, counting none as over 100%, where we trust this perturbation theory only up to 8%. Without four-phonon scattering, whose calculated rates are unsure once they are so high, the mean width would be 14.7%. The solution itself came to 1.00 W/(m K), as a mean over directions. That and the figures below may be far off, and count as no values. In our tests, crystals that were too anharmonic mostly came out at 0.4 to 0.9 times their measured conductivities, but CuI at 4 times. The force constants were fitted to the forces in 70 randomly displaced supercells, with Born charges found by perturbation theory with PBEsol+U, on the crystal as relaxed in that, with a U of 3.9 eV on Mn.", "By direction, the solution came to 0.95 W/(m K) along a, 1.04 along b and 0.98 along c, and its principal values are 0.92, 1.04 and 1.04. The lowest lies 29° from a.", "The forces are those of the antiferromagnetic state that was calculated, at 0 K. Its spins then have less symmetry than the crystal, so the fit averages the force constants over their domains, and misses the harmonic forces by 0.7%. Heat that the spins carry is left out, and so is their scattering of phonons. That scattering would lower the lattice's part, above all where the spins are disordered. In our test at 300 K, MnF₂, MnO and MnTe, and NiO and Fe₂O₃ with a U, came out at 0.7 to 1.4 times their measured conductivities, but Cr₂O₃ at 3.4 times.", "The heat capacity is 2.88 MJ/(m³ K). In displacements as large as classical thermal motion's, the cubic forces are 33% of the harmonic ones. The strongest bonds set that figure, which says little of a loosely held atom. Over all the modes, most of which carry little heat, the phonons' widths are on average 30.4% of their frequencies, and would be 14.7% without four-phonon scattering. Four-phonon collisions make 44% of the scattering of those that carry the heat.", "Half of the heat is carried by phonons below 42 cm⁻¹, and nine tenths below 283, in a spectrum that reaches 619 and whose widest gap runs from 502 to 552. Half is carried by free paths of over 2.1 nm, in modes that hold 0.78% of the heat capacity. Half is carried by phonons that are faster than 2.2 km/s, and half by those that live longer than 0.84 ps. These medians follow whichever modes still carry the heat, so more scattering can raise them.", "By frequency, in steps of 50 cm⁻¹ from zero, the shares of the heat are 58, 11, 7, 8, 4, 3 and 4%, with 5% above 350. By branch, counted from the lowest at each wavevector, the first 6 carry 25, 31, 11, 1, 1 and 0%, and the other 30 together 31%.", "These are the 8 modes with the largest shares of the heat on this mesh of 910 wavevectors, each with its number of equivalent wavevectors, its frequency, speed and lifetime, and their joint share: branch 2 at q = (0, 1/13, 0), ×2, 11 cm⁻¹, 1.9 km/s, 27 ps, 3.4%; branch 2 at q = (1/5, 0, 0), ×2, 10 cm⁻¹, 3.5 km/s, 9.4 ps, 2.9%; branch 3 at q = (1/5, 0, 0), ×2, 29 cm⁻¹, 5.3 km/s, 3.8 ps, 2.7%; branch 2 at q = (1/5, 1/13, 0), ×4, 23 cm⁻¹, 2.8 km/s, 5.2 ps, 2.2%; branch 1 at q = (1/5, 0, 0), ×2, 9 cm⁻¹, 1.6 km/s, 30 ps, 2.0%; branch 1 at q = (1/5, 1/13, 0), ×4, 15 cm⁻¹, 2.6 km/s, 5.2 ps, 1.9%; branch 1 at q = (0, 1/13, 0), ×2, 10 cm⁻¹, 1.7 km/s, 15 ps, 1.5%; branch 3 at q = (0, 0, 1/7), ×2, 42 cm⁻¹, 5.4 km/s, 1.1 ps, 1.3%. The modes nearest Γ also stand for the longer waves that the mesh misses, so their shares, and those of the lowest frequencies, depend on the mesh. The four-phonon rates are sampled at random, so the lifetime and share of a mode that is scattered mostly that way can be far off.", "It would be 33% higher without four-phonon scattering, the same with one isotope of each element, and the same by relaxation times. Tunnelling between modes gives 70% of it, or 0.70 W/(m K), which is left out of the shares of the heat above. Our own correction for the longest sound waves, which phono3py's mesh samples poorly, gives 4% of the conductivity. In grains of 100 nm, whose walls scatter every phonon, it is 0.98 W/(m K), or 98% as much. That includes 0.70 W/(m K) of tunnelling, which was calculated again with the walls' scattering added to the modes' widths. Of the heat in those grains, tunnelling aside, half is carried below 43 cm⁻¹ and nine tenths below 292, and the lowest three branches carry 64%. With tunnelling, the conductivity within such a grain is 0.92 W/(m K) along a, 1.01 along b and 0.97 along c. Tunnelling isn't calculated again for the mean values without four-phonon scattering and with one isotope of each element, but is held at 0.70 W/(m K).", "By the fitted force constants, the lowest optical mode at Γ is 71 cm⁻¹, moving the atoms mostly along b, with 62% of its kinetic energy on Zn (29% on Zn3 and 28% on Zn2) and 29% on F (12% on F4); and the lowest mode of the waves that double the cell, at q = (0, 0, 1/2), is 25 cm⁻¹, moving the atoms mostly along b, with 51% of its kinetic energy on Zn (21% on Zn3 and 16% on Zn1), 37% on F and 13% on Mn. Under 40 cm⁻¹ the fit can be off by tens of cm⁻¹, and can hide a weak instability. A mode can be low because its atoms are heavy, so these shares needn't show which atom is held most loosely.", "At 600 K its phonons are strongly damped. Heat then also shifts their frequencies, which is left out, and can change the value by a third or more.", "A separate calculation of its harmonic spectrum, by frozen waves, found no imaginary mode at its own wavevectors."]}, "run_times": {"this_property": ["Drawing of randomly displaced supercells: 2 s on 4 vCPUs (AMD EPYC).", "r²SCAN+U single point, 74 runs (spin-polarised): from 8 s (72 atoms, 2 k-points) to 71 s (120 atoms, 2×2×2 k-mesh) on 16 vCPUs (AMD EPYC), summing to 32 min.", "PBEsol+U single point, 2 runs (24 atoms, spin-polarised): 13 s (36 k-points) and 25 s (120 k-points) on 16 vCPUs (AMD EPYC).", "PBEsol+U relaxation (24 atoms, 36 k-points, spin-polarised, 5 steps): 18 s on 16 vCPUs (AMD EPYC).", "PBEsol+U single point with band energies, 2 runs (24 atoms, 120 k-points, spin-polarised): 37 s (bands at 29 k-points) and 69 s (bands at 140 k-points) on 16 vCPUs (AMD EPYC).", "PBEsol+U DFPT permittivity and Born charges with their ground state (24 atoms, 36 k-points, further k-points of its own for the field's response, spin-polarised): 56 s on 16 vCPUs (AMD EPYC).", "phono3py and FourPhonon, phonon Boltzmann transport with three-phonon scattering and randomly sampled four-phonon processes, after a fit of force constants to given forces (12 atoms, 910 three-phonon q-points): 10 min on 16 vCPUs (AMD EPYC).", "Together these used 12 vCPU-hours."]}}